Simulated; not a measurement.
{"formula": "Cu2CdSiSeS3", "space_group": "Cm", "property": "surface energy and band edges", "of": {"face": "(0 0 1)", "terminations": ["half a plane of Cu, with 2 S at 1.18 Å beneath it as cut", "half a plane of Cu, with SeS at 1.32 Å beneath it as cut"]}, "method": {"name": "r²SCAN on a slab, with HSE06 for the band edges that are marked so", "program": "dft", "known_error": "In our tests on ten faces, ionisation energies were on average 0.4 eV off in HSE06 and 0.8 in r²SCAN, and up to 1.1 and 1.7 too low (MgO), and seven faces' affinities 0.3 and 0.4 eV off on average, and up to 0.9 and 1.2; the surface energy is untested."}, "notes": ["The cut leaves half of one plane on each side, and a face that ends in a whole plane can have very different values.", "The cut breaks 9.8 Cu–S (2.29 to 2.30 Å) and 3.3 Cu–Se (2.44 Å) bonds per nm², for the two new faces together.", "The slab's two sides differ, so its energy and stress are their means, and any pair of numbers is in the order of the terminations.", "The slab is bare and stoichiometric. A learned potential (PET-OMat) chose its cut and starting positions, from which r²SCAN relaxed it, with its middle held. A reconstruction may have been missed.", "The remaining notes are on the crystal's structure and ground state.", "r²SCAN puts Cu's and Ag's filled d levels too high, so such a compound's gap is typically 0.6 to 1.1 eV too narrow, and can close."], "caution": "Some of these results are doubtful; see the notes after them.", "values": {"mean_surface_energy_J_per_m2": 0.36, "ionisation_energy_eV": [5.06, 4.84], "electron_affinity_eV": [3.81, 3.59], "ionisation_energy_hse06_eV": [5.69, 5.42], "electron_affinity_hse06_eV": [3.59, 3.32], "mean_tensile_surface_stress_averaged_over_directions_N_per_m": 0.0, "outer_atoms_move_out_from_slab_middle_A": [{"Cu": -1.0}, {"Cu": -1.11}]}, "structure": {"cell": {"a": 7.823, "b": 7.805, "c": 6.473, "beta": 126.49}, "sites": [["Cu", "4b", 0, 0.2357, 0], ["Cd", "2a", 0.4908, 0, 0.4784], ["Si", "2a", 0.9813, 0, 0.4806], ["Se", "2a", 0.3443, 0, 0.7537], ["S", "2a", 0.8945, 0, 0.7394], ["S", "4b", 0.3595, 0.2823, 0.2265]], "relaxed_in": "r²SCAN", "starting_structure": "a calculated one from the Open Quantum Materials Database", "slab": {"atoms": 32, "thickness_A": 20.8, "surface_cell": {"a": 5.53, "b": 5.53, "gamma": 90.1}}}, "ground_state": {"method": "r²SCAN", "program": "dft", "energy_above_hull_meV_per_atom": 14, "magnetic_order": "none"}, "notes_on_the_results": {"notes": ["Relaxing moves Cu atoms by up to 1.1 Å, so the values are of a face that has rearranged, and may no longer end as it was cut."]}, "run_times": {"this_property": ["The learned potential PET-OMat, first guess at the structure, which DFT may not use (8 atoms): 6 s on 4 vCPUs (AMD EPYC).", "The learned potential PET-OMat, screening and relaxations of candidate slabs, 3 runs (at most 128 atoms): from 43 s (1 face) to 3.1 min (13 faces) on 16 vCPUs (Intel Xeon), summing to 4.8 min.", "r²SCAN single point, 9 runs: from 25 s (32 atoms, 6 k-points, cell with vacuum) to 7.3 min (96 atoms, 30 k-points, cell with vacuum) on 16 vCPUs (AMD EPYC), summing to 14 min.", "r²SCAN single point, 9 runs: from 15 s (8 atoms, 80 k-points) to 98 s (24 atoms, 16 k-points, cell with vacuum) on 4 vCPUs, summing to 6.7 min.", "r²SCAN relaxation in a fixed cell, 3 runs (cell with vacuum): from 38 s (24 atoms, 9 k-points, 5 steps) to 1.7 min (32 atoms, 6 k-points, 7 steps) on 4 vCPUs (Intel Xeon 6975P-C), summing to 3.7 min.", "r²SCAN relaxation in a fixed cell, 3 runs (cell with vacuum): from 38 s (32 atoms, 9 k-points, 3 steps) to 53 s (40 atoms, 9 k-points, 6 steps) on 16 vCPUs (AMD EPYC), summing to 2.3 min.", "r²SCAN single point with band energies, 3 runs (cell with vacuum): from 70 s (40 atoms, 16 k-points, bands at 20 k-points) to 93 s (32 atoms, 16 k-points, bands at 38 k-points) on 16 vCPUs (AMD EPYC), summing to 4.1 min.", "r²SCAN single point with band energies, 2 runs (8 atoms, bands at 1 k-point): 10 s (48 k-points) and 14 s (100 k-points) on 4 vCPUs (AMD EPYC).", "HSE06 single point with band energies (8 atoms, 100 k-points, bands at 3 k-points): 26 s on 16 vCPUs (AMD EPYC).", "HSE06 single point, 3 runs (cell with vacuum): from 4.5 min (24 atoms, 4 k-points) to 12 min (32 atoms, 6 k-points) on 16 vCPUs (AMD EPYC), summing to 24 min.", "Together these used 14 vCPU-hours.", "These runs were for 4 cuts of its faces together."]}}